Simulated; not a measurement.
{"formula": "BaSrMgAsP", "space_group": "Cmc2_1", "property": "orbital make-up of the electronic states", "method": {"name": "r²SCAN+rVV10, with Löwdin's projections of the states", "program": "our DFT code", "known_error": "In our tests on 61 crystals, our DFT code and VASP agreed within 0.05 eV on a centre and 1 point on a share nine times in ten, but another choice of orbitals often changes a share by 10 to 60% of itself, and typically moves a centre by 0.1 eV, or by 0.3 for an early metal's d and 0.7 for a metal's p."}, "notes": ["Our DFT code projects the states on free atoms' orbitals, made orthogonal by Löwdin's method, and our own script averages over energy, so counts and shares are approximate.", "A shell's centre is the mean energy of the middle 80% of its filled states, over all its element's atoms, and its marks are the means around their 10% and 90% points. Its count includes its share of the bonds, so a formally empty shell has one too.", "Energies are from the valence-band top, and states are counted down to −17 eV. A shell may have gaps between its marks, so its centre is a mean and needn't be a level. Weight in a distant band can pull a mark far out, and the centre too.", "The shares of the highest filled and the lowest empty state are means over any states that are degenerate with them. Those within 0.3 eV can differ, since a flatter band nearby can outweigh that state.", "The rest of the states lies in shells that aren't named, such as most elements' outer s, or in no orbital, as between the atoms. Most metals' empty p shells aren't projected on, so their neighbours' counts and shares take in part of that weight.", "The empty d shells of Ba and Sr are projected on for the shares, and not for the counts.", "The d shells of Ba and Sr are wide enough to take in part of the neighbours' states, so their weight in the filled states can be too high.", "These states are calculated without spin–orbit coupling, which would split Ba 5p.", "The remaining notes are on the crystal's structure and ground state.", "The gap in r²SCAN+rVV10 is typically 20 to 30% too narrow, by our tests."], "values": {"filled_shells": {"Ba 5p": {"electrons_per_atom": 6.0, "centre_eV": -13.13, "lower_mark_eV": -13.3, "upper_mark_eV": -12.7}, "As 4s": {"electrons_per_atom": 1.8, "centre_eV": -9.42, "lower_mark_eV": -10.0, "upper_mark_eV": -8.6}, "As 4p": {"electrons_per_atom": 5.0, "centre_eV": -1.32, "lower_mark_eV": -2.7, "upper_mark_eV": -0.6}, "P 3p": {"electrons_per_atom": 5.0, "centre_eV": -1.28, "lower_mark_eV": -2.7, "upper_mark_eV": -0.5}}, "shares_within_0.3_eV_of_the_valence_band_top_percent": {"P 3p": 56, "As 4p": 28, "Sr 4d": 7, "Ba 5d": 5, "the rest": 4}, "shares_within_0.3_eV_of_the_conduction_band_bottom_percent": {"Ba 5d": 55, "Sr 4d": 29, "As 4p": 3, "P 3p": 2, "the rest": 11}, "shares_of_the_highest_filled_state_percent": {"P 3p": 62, "As 4p": 27, "Sr 4d": 7, "Ba 5d": 1, "the rest": 4}, "shares_of_the_lowest_empty_state_percent": {"Ba 5d": 55, "Sr 4d": 31, "As 4p": 1, "As 4s": 1, "the rest": 11}}, "structure": {"cell": {"a": 4.484, "b": 17.455, "c": 7.426}, "sites": [["Ba", "4a", 0, 0.1996, 0], ["Sr", "4a", 0, 0.0311, 0.3045], ["Mg", "4a", 0, 0.409, 0.155], ["As", "4a", 0, 0.1649, 0.5683], ["P", "4a", 0, 0.4462, 0.5091]], "relaxed_in": "r²SCAN+rVV10", "starting_structure": "a calculated one from the Open Quantum Materials Database"}, "ground_state": {"method": "r²SCAN+rVV10", "program": "our DFT code", "energy_above_hull_meV_per_atom": 3, "magnetic_order": "none"}, "notes_on_the_results": {"notes": ["The highest energy at which Ba 5p holds most of the states is −12.89 eV, and the next band begins 2.95 eV above that."]}, "run_times": {"this_property": ["Our DFT code, r²SCAN+rVV10 single point with density of states, 2 runs (10 atoms, 144 k-points, 1,352-point k-mesh for the density of states): 62 to 65 s each on 16 vCPUs (AMD EPYC).", "Of these, the runs added for the analysis of the shells (methods run: r²SCAN+rVV10) used 17 vCPU-minutes.", "Of these, the runs added for the analysis of the band edges (methods run: r²SCAN+rVV10) used 17 vCPU-minutes.", "A calculation may also rest on runs that weren't added for it."]}}